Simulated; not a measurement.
{"formula": "Sr10Pd", "space_group": "C2/m", "property": "magnetic moments under pressure", "method": {"name": "r²SCAN, from cells of slightly less and more volume with the shape and atoms relaxed, at 0 K", "program": "dft", "known_error": "In our tests of r²SCAN on three strongly magnetic metals, the net moment's fall with pressure was within 12% of the measured one in two of them, but three times too small in YFe₂, and in 29 crystals whose d ln m/d ln V was 1 or more, another meta-GGA found no magnetic order in half, and typically differed by a factor of two in the rest."}, "notes": ["The remaining notes are on the crystal's structure and ground state.", "r²SCAN can give a metal moments that are too large, or that the real one lacks, and can choose the wrong order."], "caution": "The crystal's structure or ground state is in some doubt; see the notes after the results.", "values": {"log_moment_slope_with_log_volume": 1.6, "hydrostatic_bulk_modulus_GPa": 12.8}, "structure": {"cell": {"a": 7.527, "b": 21.596, "c": 7.529, "beta": 109.79}, "sites": [["Sr", "4i", 0.2444, 0, 0.7559], ["Sr", "8j", 0.2471, 0.0989, 0.2473], ["Sr", "8j", 0.2488, 0.2995, 0.2503], ["Pd", "2a", 0, 0, 0]], "relaxed_in": "r²SCAN", "starting_structure": "a guess, made by putting other elements into another crystal's structure, and relaxing or resizing it with learned potentials"}, "ground_state": {"method": "r²SCAN", "program": "dft", "energy_above_hull_meV_per_atom": 0, "magnetic_order": "ferromagnetic"}, "notes_on_the_results": {"notes": ["With 2% less and more volume (steps of 0.02 in ln V), and the shape and atoms relaxed, in the same magnetic order, the pressure changes by +0.26 and −0.25 GPa, which is a bulk modulus of 12.8 GPa. Each 1% of volume changes a by 0.34%, b by 0.33% and c by 0.34%, and the angles too.", "The integral of the spin density's size, which is 0.39 μB per atom, changes by −3.30% when squeezed and by +3.11% when stretched, so d ln m/d ln V is 1.60. The net moment changes by −0.048 and +0.049 μB per formula unit.", "The remaining notes are on the crystal's structure and ground state.", "A distortion to a lower symmetry shifts atoms by up to 0.02 Å, which is averaged out in the structure that is given."]}, "run_times": {"this_property": ["r²SCAN relaxation in a fixed cell, 9 runs (11 atoms, 192 k-points, spin-polarised): from 3.9 min (1 step) to 7.5 min (3 steps) on 16 vCPUs, summing to 56 min."]}}